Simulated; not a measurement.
{"material": "amorphous SiO₂/largely crystalline HfO₂ with an oxide layer of 50% Mg and 50% Sr, at 10.9×10¹⁴ cations/cm²", "family": "thinner and thicker dipole layers between amorphous silica and largely crystalline hafnia", "design": {"dopant": "Mg", "codopant": "Sr", "share": 50, "cations": 12}, "added_cations_1e14_per_cm2": {"Mg": 5.44, "Sr": 5.44}, "method": "Learned potentials made this structure. NEP89 quenched the two films, and PET-MAD relaxed them, and then, with every mass set to 25 u, melted the middle of the stack at 5000 K, held it at 3200 K for 4.5 ps, cooled it to 1400 K in 9 ps and then to 100 K, and relaxed it. r²SCAN at 500 eV (PAW, Γ point, dipole correction) then relaxed it for up to 12 steps, towards 0.12 eV/Å. Atoms tagged 0 stayed where the potentials put them, and those tagged 2 moved as one body. The undoped stacks' and crystalline oxides' values were calculated beforehand in the DFT code, with the same PAW files. A threshold shift is the vacuum step of a blank, which is the same stack with a layer of HfO₂, less this stack's. The blank's layer has as many cations as this one. What HSE06 adds to the blank is taken from a blank with eight. No cell was tested for whether bonds still join the silica to the hafnia.", "check_against_measurements": "At this dose the method failed its check. With La, Al and Y, mean shifts from the blank were 0.37 V off, where predicting no shift gives 0.29, though the three came out in the measured order. From the stack with no layer, which wasn't the check's zero, they were 0.20 V off. The measured values were interpolated or scaled from other doses, and the other elements and quantities are unchecked at this one. Measured with Mg alone, in other stacks: −0.2 V (Ritzenthaler et al., ICICDT 2015) and −0.5 V (Sato et al., VLSI Symposium 2008), both at unknown doses. Measured with Sr alone, in other stacks: the most negative of five caps of unknown dose (Kirsch et al., Applied Physics Letters, 2008), whose shifts were 0.25 to 0.6 V in size (Sivasubramani et al., VLSI Symposium 2007).", "limits": "There is no silicon channel, gate metal or fixed charge, and the layer was put at the interface by hand. The potentials have no explicit long-range electrostatics. PET-MAD's energies favour large dipoles more than r²SCAN's do, so it probably exaggerates differences between layers. The slab's free faces can set its gap. The melt's height is fixed by an assumed volume for each oxide, which the added thickness mostly repeats.", "note": "This is one small glass. Its step scatters from glass to glass by 0.6 to 1.2 V, depending on the layer, so only the mean of many is a prediction. A state's shares are as the DFT code divides it among the atoms, and another division would give other shares.", "zero_of_the_shifts": "The blank only adds HfO₂ to HfO₂, which should shift nothing, yet its vacuum step lies 0.41 ± 0.05 V from that of the stack with no layer, for an unknown cause. So the zero of these shifts is unsure by about that much, and those from the blank were mostly more negative than the measured ones.", "threshold_shift_of_all_cells_V": {"mean": -1.234, "standard_error": 0.091, "cells": 128, "mean_from_the_stack_with_no_layer": -0.824}, "r2SCAN": {"vacuum_step_hafnia_less_silica_eV": -0.246, "slab_gap_eV": 4.279, "highest_filled_state_shares": {"O": 0.95, "Si": 0.0, "Hf": 0.04, "Sr": 0.0, "Mg": 0.0}, "lowest_empty_state_shares": {"O": 0.66, "Si": 0.13, "Hf": 0.05, "Sr": 0.1, "Mg": 0.06}, "threshold_shift_V": -1.153, "largest_force_left_eV_per_angstrom": 0.092, "dopants": {"Mg": {"effective_coordination_number": 4.32, "oxygen_bond_angstrom": 2.044, "share_of_its_oxygens_on_Si": 0.3, "share_of_its_oxygens_on_Hf": 0.6}, "Sr": {"effective_coordination_number": 5.19, "oxygen_bond_angstrom": 2.536, "share_of_its_oxygens_on_Si": 0.43, "share_of_its_oxygens_on_Hf": 0.57}}, "Si_O_Si_bridges": 43, "oxygens_on_one_Si": 10, "O_O_bonds": 0}, "structure_from_the_learned_potentials": {"cell_angstrom": [10.5, 10.5, 30.0], "elements": "O Si O O O Si Si Si Si O O Si O O Si O O Si O O O Si O O O O O Si Si Si O O O O O Si O Si O Si O O O Si Si O O O Si Si O O Si O Si O O O O O O Si O O Si O O O O O O Si Hf O O Hf O Hf O Hf O O Hf O Hf O O O O O Hf Hf Hf O O Hf O O O Hf O Hf O Hf O O O O Hf Hf Hf Hf O Hf O O O Hf O O O O O Hf O Hf O O O O Hf O O O O Hf O O O O O Hf O O Sr O O Sr Sr Mg Mg O Sr Mg Mg Sr O O O O O O O Mg O Mg O Sr", "tags": "000101101000011110101101111000110100010111000001100111101000011001010111222211211122221111112221221122221111221112222112212122111112211121222211111111111111111111111111", "positions_angstrom": [[9.705, 2.914, 5.564], [5.353, 4.503, 6.975], [2.316, 9.972, 6.089], [6.333, 3.436, 10.864], [0.91, 6.389, 7.904], [9.398, 5.844, 15.644], [5.278, 8.689, 11.005], [0.956, 6.766, 6.305], [2.492, 7.378, 11.722], [6.154, 0.969, 8.17], [7.594, 1.298, 6.002], [10.492, 2.656, 8.714], [0.578, 3.699, 7.619], [5.822, 7.978, 9.638], [5.025, 2.53, 11.459], [1.751, 7.32, 10.301], [1.79, 10.074, 10.69], [9.18, 1.547, 6.34], [5.248, 10.179, 10.459], [6.654, 5.392, 6.595], [1.428, 3.616, 12.087], [1.699, 9.997, 12.339], [1.204, 1.643, 9.092], [0.333, 0.226, 12.816], [8.309, 8.12, 10.634], [5.531, 1.749, 12.747], [10.224, 5.532, 11.588], [7.882, 5.614, 7.601], [3.874, 9.891, 6.625], [2.011, 6.292, 9.09], [2.571, 5.967, 12.505], [6.768, 5.911, 10.553], [5.508, 2.968, 6.458], [2.819, 4.17, 14.335], [10.183, 0.298, 5.991], [0.75, 9.684, 6.554], [4.953, 0.424, 5.922], [7.266, 7.288, 9.737], [9.308, 1.839, 7.939], [2.758, 4.308, 12.752], [9.853, 0.372, 10.393], [4.019, 3.752, 11.912], [0.666, 5.363, 5.482], [6.073, 1.426, 6.604], [3.725, 6.947, 6.788], [9.153, 5.271, 6.756], [5.13, 4.514, 8.596], [1.82, 4.864, 9.834], [0.639, 4.408, 10.9], [10.303, 4.247, 6.297], [4.221, 5.457, 6.33], [10.097, 3.445, 10.074], [0.778, 0.131, 9.556], [8.615, 7.473, 13.178], [6.342, 4.547, 9.708], [3.804, 10.355, 8.189], [8.934, 2.068, 12.532], [2.442, 7.147, 5.852], [4.506, 8.368, 6.55], [0.769, 9.697, 8.187], [0.193, 8.203, 6.088], [7.956, 8.524, 12.19], [3.924, 8.043, 11.547], [7.91, 7.113, 8.251], [4.909, 0.551, 9.139], [8.038, 3.848, 18.769], [7.689, 4.542, 8.822], [4.471, 1.886, 10.033], [3.37, 6.848, 8.384], [2.976, 10.464, 13.076], [8.36, 10.074, 12.475], [9.499, 0.682, 11.982], [1.01, 6.544, 24.079], [1.002, 2.542, 22.511], [1.01, 5.067, 22.696], [4.508, 1.29, 24.092], [9.689, 1.445, 19.711], [2.214, 0.325, 17.752], [2.76, 5.394, 24.512], [0.859, 2.47, 20.352], [2.404, 1.853, 16.534], [0.97, 5.953, 20.024], [6.258, 3.953, 22.985], [6.26, 0.142, 24.518], [1.006, 1.287, 24.091], [8.006, 10.321, 22.697], [6.937, 1.233, 19.176], [0.182, 5.658, 14.637], [2.805, 8.849, 20.892], [1.644, 8.854, 18.504], [6.262, 4.983, 19.258], [2.609, 4.862, 19.07], [8.008, 6.543, 24.082], [4.505, 7.791, 22.504], [1.008, 10.322, 22.69], [9.711, 5.235, 19.127], [2.757, 2.584, 24.466], [8.003, 2.543, 22.506], [0.826, 3.717, 18.738], [10.487, 8.43, 17.172], [6.261, 7.833, 24.459], [8.007, 1.292, 24.09], [4.509, 10.318, 22.703], [2.758, 3.952, 22.99], [9.683, 3.859, 20.838], [4.176, 6.773, 15.775], [2.576, 3.69, 20.796], [5.029, 8.567, 18.327], [6.258, 9.205, 22.987], [9.757, 9.208, 22.976], [6.042, 10.3, 17.942], [3.282, 7.844, 17.184], [1.456, 7.355, 16.367], [4.509, 6.538, 24.087], [2.752, 7.836, 24.457], [9.75, 2.588, 24.468], [8.004, 7.793, 22.497], [1.069, 7.936, 20.268], [3.222, 6.818, 19.054], [9.759, 5.398, 24.51], [4.507, 5.067, 22.696], [6.369, 3.605, 20.845], [9.758, 7.838, 24.447], [4.573, 7.944, 20.31], [4.505, 2.539, 22.506], [2.757, 9.204, 22.982], [2.802, 4.719, 17.042], [9.928, 7.455, 18.81], [7.994, 6.26, 19.768], [6.31, 9.006, 20.743], [8.14, 8.242, 20.057], [9.759, 0.144, 24.507], [6.258, 5.392, 24.51], [9.849, 8.941, 20.857], [2.093, 1.131, 19.609], [8.031, 2.499, 20.308], [2.754, 0.141, 24.51], [5.419, 6.254, 20.447], [8.008, 5.07, 22.694], [1.01, 7.792, 22.493], [6.255, 2.584, 24.461], [9.756, 3.955, 22.991], [7.996, 9.367, 18.35], [6.328, 5.516, 17.309], [6.645, 7.544, 15.829], [9.121, 7.435, 15.98], [1.453, 8.297, 12.626], [7.406, 1.243, 14.435], [8.22, 4.412, 12.468], [10.454, 6.841, 13.026], [2.14, 5.728, 15.386], [9.785, 5.147, 17.081], [4.456, 1.89, 20.307], [8.999, 0.8, 17.921], [4.039, 2.716, 17.284], [4.048, 0.984, 14.775], [4.481, 3.928, 18.842], [8.116, 5.031, 15.055], [6.303, 10.153, 16.02], [8.62, 2.104, 16.427], [4.349, 0.894, 18.094], [6.312, 8.505, 12.259], [3.194, 9.641, 16.431], [4.734, 4.939, 16.241], [5.511, 3.109, 16.051], [7.417, 3.736, 16.641], [0.156, 10.444, 17.119], [0.417, 3.055, 16.137]]}, "structure_after_r2SCAN": {"cell_angstrom": [10.5, 10.5, 30.0], "elements": "O Si O O O Si Si Si Si O O Si O O Si O O Si O O O Si O O O O O Si Si Si O O O O O Si O Si O Si O O O Si Si O O O Si Si O O Si O Si O O O O O O Si O O Si O O O O O O Si Hf O O Hf O Hf O Hf O O Hf O Hf O O O O O Hf Hf Hf O O Hf O O O Hf O Hf O Hf O O O O Hf Hf Hf Hf O Hf O O O Hf O O O O O Hf O Hf O O O O Hf O O O O Hf O O O O O Hf O O Sr O O Sr Sr Mg Mg O Sr Mg Mg Sr O O O O O O O Mg O Mg O Sr", "tags": "000101101000011110101101111000110100010111000001100111101000011001010111222211211122221111112221221122221111221112222112212122111112211121222211111111111111111111111111", "positions_angstrom": [[9.705, 2.914, 5.564], [5.353, 4.503, 6.975], [2.316, 9.972, 6.089], [6.367, 3.41, 10.803], [0.91, 6.389, 7.904], [9.46, 5.732, 15.43], [5.274, 8.703, 10.985], [0.956, 6.766, 6.305], [2.504, 7.375, 11.698], [6.154, 0.969, 8.17], [7.594, 1.298, 6.002], [10.492, 2.656, 8.714], [0.578, 3.699, 7.619], [5.812, 8.002, 9.609], [5.029, 2.544, 11.37], [1.74, 7.32, 10.289], [1.782, 10.043, 10.646], [9.18, 1.547, 6.34], [5.264, 10.199, 10.46], [6.654, 5.392, 6.595], [1.454, 3.616, 12.03], [1.704, 9.982, 12.289], [1.204, 1.643, 9.092], [0.339, 0.201, 12.779], [8.296, 8.151, 10.593], [5.516, 1.752, 12.644], [10.249, 5.565, 11.49], [7.882, 5.614, 7.601], [3.874, 9.891, 6.625], [2.011, 6.292, 9.09], [2.597, 5.958, 12.454], [6.748, 5.928, 10.536], [5.508, 2.968, 6.458], [2.974, 4.11, 14.199], [10.183, 0.298, 5.991], [0.75, 9.684, 6.554], [4.953, 0.424, 5.922], [7.251, 7.305, 9.72], [9.308, 1.839, 7.939], [2.815, 4.3, 12.639], [9.848, 0.361, 10.355], [4.052, 3.811, 11.733], [0.666, 5.363, 5.482], [6.073, 1.426, 6.604], [3.725, 6.947, 6.788], [9.153, 5.271, 6.756], [5.13, 4.514, 8.596], [1.851, 4.851, 9.798], [0.66, 4.418, 10.857], [10.303, 4.247, 6.297], [4.221, 5.457, 6.33], [10.099, 3.449, 10.063], [0.775, 0.129, 9.54], [8.606, 7.473, 13.106], [6.341, 4.561, 9.697], [3.804, 10.355, 8.189], [8.974, 2.068, 12.463], [2.442, 7.147, 5.852], [4.506, 8.368, 6.55], [0.769, 9.697, 8.187], [0.193, 8.203, 6.088], [7.948, 8.541, 12.147], [3.932, 8.033, 11.509], [7.91, 7.113, 8.251], [4.909, 0.551, 9.139], [8.123, 3.74, 18.483], [7.689, 4.542, 8.822], [4.443, 1.895, 9.967], [3.37, 6.848, 8.384], [3.008, 10.456, 12.95], [8.359, 10.082, 12.428], [9.513, 0.668, 11.941], [1.113, 6.427, 23.774], [1.105, 2.425, 22.206], [1.113, 4.95, 22.39], [4.611, 1.173, 23.786], [9.792, 1.348, 19.411], [2.291, 0.22, 17.474], [2.863, 5.276, 24.206], [0.96, 2.362, 20.059], [2.495, 1.757, 16.267], [1.061, 5.831, 19.76], [6.36, 3.836, 22.68], [6.363, 0.025, 24.212], [1.109, 1.17, 23.786], [8.109, 10.204, 22.392], [7.045, 1.112, 18.892], [0.23, 5.552, 14.409], [2.906, 8.758, 20.587], [1.706, 8.774, 18.222], [6.345, 4.868, 18.974], [2.698, 4.764, 18.804], [8.111, 6.426, 23.776], [4.608, 7.674, 22.198], [1.111, 10.205, 22.384], [9.8, 5.123, 18.869], [2.86, 2.467, 24.16], [8.106, 2.426, 22.2], [0.93, 3.61, 18.45], [10.546, 8.356, 16.932], [6.364, 7.716, 24.154], [8.11, 1.175, 23.784], [4.612, 10.201, 22.397], [2.861, 3.834, 22.684], [9.78, 3.744, 20.543], [4.244, 6.689, 15.489], [2.682, 3.575, 20.504], [5.108, 8.446, 18.033], [6.361, 9.088, 22.682], [9.86, 9.091, 22.67], [6.146, 10.17, 17.698], [3.351, 7.734, 16.912], [1.502, 7.286, 16.099], [4.612, 6.421, 23.781], [2.855, 7.719, 24.151], [9.854, 2.47, 24.162], [8.107, 7.676, 22.191], [1.176, 7.813, 19.984], [3.26, 6.743, 18.788], [9.862, 5.281, 24.204], [4.61, 4.95, 22.391], [6.463, 3.485, 20.545], [9.862, 7.721, 24.141], [4.666, 7.836, 20.021], [4.608, 2.422, 22.201], [2.86, 9.087, 22.676], [2.884, 4.654, 16.792], [10.028, 7.322, 18.55], [8.072, 6.142, 19.484], [6.41, 8.893, 20.425], [8.25, 8.116, 19.776], [9.862, 0.026, 24.202], [6.361, 5.275, 24.204], [9.954, 8.833, 20.556], [2.2, 1.037, 19.315], [8.132, 2.39, 20.02], [2.856, 0.024, 24.205], [5.47, 6.127, 20.137], [8.111, 4.953, 22.389], [1.113, 7.675, 22.188], [6.358, 2.467, 24.155], [9.859, 3.838, 22.685], [8.108, 9.23, 18.053], [6.383, 5.404, 17.022], [6.716, 7.462, 15.571], [9.192, 7.315, 15.77], [1.466, 8.293, 12.595], [7.398, 1.274, 14.322], [8.271, 4.382, 12.366], [10.449, 6.864, 12.934], [2.189, 5.66, 15.166], [9.86, 5.008, 16.829], [4.556, 1.786, 20.013], [9.072, 0.701, 17.643], [4.133, 2.619, 17.02], [4.19, 0.823, 14.649], [4.57, 3.808, 18.56], [8.166, 4.952, 14.818], [6.399, 10.048, 15.779], [8.697, 2.036, 16.191], [4.452, 0.772, 17.794], [6.308, 8.514, 12.235], [3.273, 9.527, 16.161], [4.793, 4.829, 15.913], [5.614, 2.987, 15.771], [7.491, 3.658, 16.422], [0.236, 10.372, 16.824], [0.493, 2.923, 15.889]]}, "run_times": ["melt and quench of 2 cells with the learned potential PET-MAD, 64 runs (168 atoms): 3,238 to 5,884 s each on 4 vCPUs (AMD EPYC, Intel Xeon).", "r²SCAN relaxation, 128 runs (168 atoms): 125 to 979 s each on 16 vCPUs (AMD EPYC, Intel Xeon).", "HSE06 single point, 4 runs (168 atoms): 448 to 914 s each on 16 vCPUs (AMD EPYC, Intel Xeon)."]}